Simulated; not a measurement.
{"formula": "C8H14Br2N2O2", "space_group": "P2_1/c", "property": "Bader charges", "method": {"name": "r²SCAN+rVV10, with Bader's analysis of the density", "program": "our DFT code", "known_error": "In our tests on over 100 crystals, our DFT code's and VASP's mean charges of an element differed by 0.01 e in the median, and by about 0.3 e at most, in perchlorates, where our DFT code's match a calculation with all the electrons."}, "notes": ["Sites are numbered by element in the order of the structure's list, and are given only where an element's atoms differ by 0.05 e or more.", "A Bader charge is not an oxidation state: in a salt it's usually smaller, and in an alloy it also counts how the atoms share the space.", "Our own script averages the atoms' charges, and gives any maximum of the density on a bond between two like atoms of a non-metal or metalloid to those atoms.", "The remaining notes are on the crystal's structure and ground state.", "In a crystal of molecules, the gap in r²SCAN+rVV10 was typically 35 to 45% narrower than by G₀W₀ in our tests."], "values": {"mean_charges_e": {"C": 0.47, "H": 0.13, "O": -1.27, "N": -1.32, "Br": -0.15}, "charges_of_unlike_sites_e": {"C1": 0.02, "C2": 0.37, "C3": 1.56, "C4": -0.08, "H1": 0.05, "H2": 0.04, "H3": -0.01, "H4": 0.03, "H5": 0.51, "H6": 0.12, "H7": 0.15}, "mean_basin_volumes_Å3": {"C": 7.8, "H": 5.7, "O": 16.4, "N": 14.1, "Br": 36.0}}, "structure": {"cell": {"a": 8.597, "b": 7.414, "c": 9.094, "beta": 107.98}, "sites": [["C", "4e", 0.0103, 0.0669, 0.0659], ["C", "4e", 0.0259, 0.761, 0.4898], ["C", "4e", 0.3168, 0.6834, 0.037], ["C", "4e", 0.4798, 0.656, 0.1588], ["H", "4e", 0.0077, 0.6484, 0.8913], ["H", "4e", 0.0571, 0.197, 0.4465], ["H", "4e", 0.0709, 0.5298, 0.3665], ["H", "4e", 0.1351, 0.0618, 0.1456], ["H", "4e", 0.2174, 0.7585, 0.7068], ["H", "4e", 0.4784, 0.6868, 0.2752], ["H", "4e", 0.475, 0.0201, 0.3491], ["O", "4e", 0.3014, 0.668, 0.8976], ["N", "4e", 0.1922, 0.7158, 0.0915], ["Br", "4e", 0.3549, 0.1864, 0.8822]], "relaxed_in": "r²SCAN+rVV10", "starting_structure": "a measured one from the Crystallography Open Database"}, "ground_state": {"method": "r²SCAN+rVV10", "program": "our DFT code", "energy_above_hull_meV_per_atom": 213, "magnetic_order": "none"}, "notes_on_the_results": {"notes": ["The remaining notes are on the crystal's structure and ground state.", "Its volume ends 7% smaller than in the measured structure from which it began. The calculation leaves out thermal and zero-point expansion."]}, "run_times": {"this_property": ["Our DFT code, r²SCAN+rVV10 single point with Bader charges (56 atoms, 72 k-points): 26 s on 16 vCPUs (AMD EPYC)."]}}